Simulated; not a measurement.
{"formula": "C8H12CdN8O4", "space_group": "P2_1/c", "property": "band gap", "method": {"name": "HSE06, without phonons or spin–orbit coupling, but for the values that name the coupling", "program": "dft", "known_error": "In our tests on crystals other than halides to which it gave 4 to 6 eV, HSE06 missed 14 measured band gaps by 0.4 eV on average, nearly always too narrow, and 28 edges of absorption by as much, either way."}, "notes": ["Coordinates of k are in the reciprocal axes of the conventional cell."], "caution": "The crystal's structure or ground state is in some doubt; see the notes after the results.", "structure": {"cell": {"a": 4.751, "b": 10.986, "c": 12.325, "beta": 102.4}, "sites": [["Cd", "2a", 0, 0, 0], ["C", "4e", 0.2636, 0.0664, 0.6856], ["C", "4e", 0.2854, 0.0882, 0.4883], ["C", "4e", 0.3877, 0.0333, 0.5916], ["C", "4e", 0.3972, 0.0553, 0.3977], ["O", "4e", 0.2755, 0.6744, 0.5322], ["O", "4e", 0.3304, 0.14, 0.0929], ["N", "4e", 0.0323, 0.1637, 0.7886], ["N", "4e", 0.1229, 0.1709, 0.6941], ["N", "4e", 0.1166, 0.0587, 0.8355], ["N", "4e", 0.2626, 0.5047, 0.2736], ["H", "4e", 0.1135, 0.1548, 0.4787], ["H", "4e", 0.3069, 0.7057, 0.607], ["H", "4e", 0.2318, 0.2043, 0.1284], ["H", "4e", 0.312, 0.0973, 0.3177], ["H", "4e", 0.4496, 0.683, 0.5022], ["H", "4e", 0.4832, 0.1027, 0.1516]], "relaxed_in": "r²SCAN+rVV10", "starting_structure": "a measured one from the Crystallography Open Database"}, "values": {"band_gap_eV": 4.03, "gap_type": "indirect", "valence_top_at": "zone-boundary point k = (0.5, 0.5, −0.5)", "conduction_bottom_at": "Γ", "least_direct_gap_eV": 4.44, "least_direct_gap_at": "Γ", "band_gap_with_spin_orbit_eV": 4.03}, "ground_state": {"method": "r²SCAN+rVV10", "program": "dft", "energy_above_hull_meV_per_atom": 205, "band_gap_eV": 3.33, "magnetic_order": "none"}, "notes_on_the_results": {"notes": ["Spin–orbit coupling doesn't change the gap in r²SCAN on this structure, and so is taken not to change HSE06's.", "The remaining notes are on the crystal's structure and ground state.", "Its volume ends 10% smaller and its cell's a ends 11% shorter than in the measured structure from which it began. The calculation leaves out thermal and zero-point expansion."]}, "run_times": {"this_property": ["HSE06 single point with band energies (66 atoms, 12 k-points, bands at 6 k-points): 33 s on 32 vCPUs (AMD EPYC).", "r²SCAN single point, 2 runs (66 atoms): 11 s (20 k-points) and 16 s (72 k-points) on 16 vCPUs (AMD EPYC).", "r²SCAN single point with band energies, 2 runs (66 atoms, 20 k-points): 27 s (bands at 43 k-points) and 61 s (bands at 69 k-points) on 16 vCPUs.", "r²SCAN+SOC single point with band energies (66 atoms, 20 k-points, with a search for the band edges over many further k-points): 42 s on 16 vCPUs (AMD EPYC).", "Together these used 59 vCPU-minutes.", "Of these, the runs added for a study of the band edges with spin–orbit coupling (methods run: r²SCAN, r²SCAN+SOC) used 42 vCPU-minutes.", "A calculation may also rest on runs that weren't added for it."]}}